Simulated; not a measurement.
{"material": "amorphous SiO₂/largely crystalline HfO₂ with an oxide layer of Ga", "family": "dipole layers between amorphous silica and largely crystalline hafnia", "design": {"dopant": "Ga", "codopant": null, "share": 50}, "added_cations_1e14_per_cm2": {"Ga": 7.26}, "method": "Learned potentials made this structure. NEP89 quenched the two films, and PET-MAD relaxed them, and then, with every mass set to 25 u, melted the middle of the stack at 5000 K, held it at 3200 K for 4.5 ps, cooled it to 1400 K in 9 ps and then to 100 K, and relaxed it. r²SCAN at 500 eV (PAW, Γ point, dipole correction) then relaxed it for up to 12 steps, towards 0.12 eV/Å. Atoms tagged 0 stayed where the potentials put them, and those tagged 2 moved as one body. The undoped stacks' and crystalline oxides' values were calculated beforehand in the DFT code, with the same PAW files. A threshold shift is the vacuum step of a blank, which is the same stack with a layer of HfO₂, less this stack's.", "check_against_measurements": "This method missed its check: for six elements, differences between mean shifts were 0.32 V off, where 0.25 was allowed and predicting no change gives 0.44. That supports a large change's direction, and not its size. The other quantities are unchecked. No measured shift was compared for Ga.", "limits": "There is no silicon channel, gate metal or fixed charge, and the layer was put at the interface by hand. The potentials have no explicit long-range electrostatics. PET-MAD's energies favour large dipoles more than r²SCAN's do, so it probably exaggerates differences between layers. The slab's free faces can set its gap. The melt's height is fixed by an assumed volume for each oxide, which the added thickness mostly repeats.", "note": "This is one small glass. Its step scatters from glass to glass by 0.6 to 1.2 V, depending on the layer, so only the mean of many is a prediction. A state's shares are as the DFT code divides it among the atoms, and another division would give other shares.", "zero_of_the_shifts": "The blank only adds HfO₂ to HfO₂, which should shift nothing, yet its vacuum step lies 0.26 ± 0.05 V from that of the stack with no layer, for an unknown cause. So the zero of these shifts is unsure by about that much, and those from the blank were mostly more negative than the measured ones.", "threshold_shift_of_all_cells_V": {"mean": 0.137, "standard_error": 0.067, "cells": 128, "mean_from_the_stack_with_no_layer": 0.402}, "r2SCAN": {"vacuum_step_hafnia_less_silica_eV": -1.228, "slab_gap_eV": 3.797, "highest_filled_state_shares": {"Si": 0.0, "O": 0.94, "Hf": 0.03, "Ga": 0.02}, "lowest_empty_state_shares": {"Si": 0.02, "O": 0.56, "Hf": 0.18, "Ga": 0.23}, "threshold_shift_V": -0.388, "largest_force_left_eV_per_angstrom": 0.103, "dopants": {"Ga": {"effective_coordination_number": 3.88, "oxygen_bond_angstrom": 1.852, "share_of_its_oxygens_on_Si": 0.24, "share_of_its_oxygens_on_Hf": 0.72}}, "Si_O_Si_bridges": 45, "oxygens_on_one_Si": 6, "O_O_bonds": 0}, "structure_from_the_learned_potentials": {"cell_angstrom": [10.5, 10.5, 29.0], "elements": "Si O Si O O O O O O Si O O O O Si Si O Si O Si O O O O Si O Si Si O O Si O O Si Si Si O O O Si O Si O O O Si Si Si Si O O O O O O O O O O O Si Si O O Si O O Si O O O O Hf O O O O O O O O O O O Hf Hf Hf O Hf O O O O O Hf Hf O O Hf O Hf O O O Hf O O O O Hf Hf O O Hf O O O O Hf Hf O O Hf Hf O O Hf O O Hf O O O Hf Hf O O O Hf O Hf O Hf O Ga Ga O Ga O O Ga Ga O O O Ga O Ga O Ga O O O O", "tags": "11101010110010101110000110000110000010011010110111100110111000100001110011112122211211121222111221212222121122212221211121121112211112211221222211111111111111111111", "positions_angstrom": [[5.829, 6.968, 12.816], [10.384, 0.923, 10.59], [2.912, 8.173, 12.994], [9.895, 1.526, 6.399], [6.646, 2.896, 12.681], [2.95, 8.216, 5.677], [4.202, 7.244, 12.719], [3.954, 6.67, 9.102], [8.531, 0.852, 12.629], [10.132, 0.688, 12.223], [7.539, 0.433, 5.63], [5.524, 9.154, 5.602], [1.692, 7.606, 12.077], [8.316, 4.594, 8.042], [6.988, 1.219, 12.401], [4.426, 3.384, 8.925], [3.331, 1.671, 13.145], [7.113, 5.033, 9.052], [1.955, 2.408, 10.848], [0.412, 2.685, 6.942], [1.203, 8.597, 7.588], [1.874, 0.763, 8.566], [1.94, 2.366, 6.526], [5.861, 5.344, 12.765], [6.809, 8.025, 10.192], [10.326, 4.081, 6.377], [7.068, 9.426, 6.072], [8.041, 10.284, 8.672], [0.317, 2.795, 8.571], [5.311, 8.64, 10.155], [2.013, 2.451, 12.525], [9.375, 7.399, 7.622], [2.1, 6.208, 7.171], [9.219, 7.242, 6.005], [4.06, 9.236, 6.332], [2.875, 1.327, 7.376], [2.047, 3.886, 13.278], [3.12, 4.274, 8.596], [8.546, 5.795, 5.68], [6.333, 3.111, 11.025], [5.782, 0.463, 13.155], [1.636, 7.568, 6.398], [6.879, 7.46, 11.682], [5.764, 4.244, 8.572], [7.329, 4.258, 10.486], [4.188, 0.365, 13.666], [8.265, 1.59, 6.508], [4.032, 8.261, 9.3], [1.474, 7.63, 10.494], [4.779, 3.155, 10.523], [6.781, 1.53, 10.797], [0.289, 7.352, 5.472], [3.415, 0.221, 6.333], [7.026, 6.666, 9.24], [2.64, 8.669, 9.994], [9.588, 9.929, 8.336], [7.747, 9.385, 10.039], [3.437, 9.687, 12.825], [9.805, 7.905, 14.907], [7.849, 1.303, 8.086], [10.303, 8.498, 8.386], [2.657, 5.803, 8.646], [1.59, 6.143, 9.815], [7.112, 9.356, 7.704], [8.732, 4.411, 6.499], [4.313, 8.902, 7.883], [8.168, 8.371, 5.471], [1.002, 1.72, 9.66], [0.142, 9.794, 12.805], [0.045, 8.152, 9.953], [4.19, 2.051, 8.022], [7.878, 3.098, 6.006], [4.086, 9.736, 17.134], [6.056, 5.45, 18.151], [4.195, 3.049, 18.499], [7.796, 0.7, 19.653], [0.757, 4.317, 23.528], [4.262, 0.934, 20.008], [4.258, 4.317, 23.528], [0.758, 9.566, 23.529], [9.51, 1.908, 21.519], [2.636, 0.552, 17.894], [7.264, 7.956, 16.91], [7.758, 9.565, 23.528], [7.702, 9.971, 17.962], [5.065, 4.11, 16.916], [5.955, 7.134, 19.404], [4.26, 9.565, 23.528], [2.598, 7.345, 19.394], [6.009, 9.883, 21.709], [6.007, 1.91, 21.519], [9.51, 9.882, 21.708], [7.875, 5.994, 19.873], [7.581, 0.251, 16.18], [2.602, 6.877, 16.108], [2.508, 8.415, 23.099], [4.255, 7.125, 23.466], [2.202, 8.565, 17.292], [9.509, 3.166, 23.101], [9.638, 6.399, 17.686], [4.259, 5.75, 21.998], [7.761, 4.316, 23.529], [7.761, 7.124, 23.469], [4.26, 1.876, 23.476], [9.531, 7.463, 19.447], [2.508, 4.634, 21.71], [4.461, 7.769, 16.261], [7.576, 8.444, 19.462], [9.509, 4.63, 21.706], [6.009, 3.165, 23.102], [9.509, 8.414, 23.1], [0.611, 5.985, 19.797], [0.759, 7.124, 23.473], [4.26, 0.503, 22.003], [2.503, 7.161, 21.515], [4.22, 6.127, 19.986], [0.759, 1.875, 23.474], [6.66, 2.852, 17.586], [0.569, 4.866, 17.838], [0.79, 10.063, 18.054], [2.51, 1.913, 21.521], [6.392, 7.734, 14.091], [9.563, 2.299, 19.421], [2.509, 3.167, 23.103], [0.785, 0.774, 19.818], [9.744, 1.102, 17.797], [2.618, 1.98, 19.361], [6.01, 4.633, 21.711], [6.01, 7.158, 21.517], [5.995, 1.833, 19.335], [1.007, 5.625, 15.829], [1.005, 3.269, 19.159], [7.627, 3.14, 19.913], [7.76, 0.5, 22.001], [0.758, 5.752, 21.999], [0.558, 1.82, 12.966], [6.314, 5.298, 15.614], [7.759, 1.874, 23.471], [0.76, 0.503, 22.002], [1.05, 3.095, 16.356], [7.761, 5.75, 21.999], [9.512, 7.158, 21.517], [6.009, 8.415, 23.099], [2.51, 9.886, 21.712], [7.632, 4.525, 18.708], [10.245, 1.763, 16.01], [0.563, 0.049, 15.848], [6.131, 4.204, 14.085], [9.277, 3.895, 18.122], [4.161, 0.054, 15.267], [9.052, 7.65, 16.443], [6.12, 7.147, 15.734], [2.403, 5.988, 17.953], [9.536, 8.958, 17.811], [0.858, 8.563, 19.515], [1.866, 4.14, 15.056], [3.534, 4.886, 15.757], [0.417, 9.244, 14.51], [5.679, 2.857, 15.26], [7.261, 2.004, 15.955], [8.824, 2.603, 15.276], [4.366, 8.395, 18.879], [2.16, 8.129, 14.471], [5.702, 0.146, 18.02]]}, "structure_after_r2SCAN": {"cell_angstrom": [10.5, 10.5, 29.0], "elements": "Si O Si O O O O O O Si O O O O Si Si O Si O Si O O O O Si O Si Si O O Si O O Si Si Si O O O Si O Si O O O Si Si Si Si O O O O O O O O O O O Si Si O O Si O O Si O O O O Hf O O O O O O O O O O O Hf Hf Hf O Hf O O O O O Hf Hf O O Hf O Hf O O O Hf O O O O Hf Hf O O Hf O O O O Hf Hf O O Hf Hf O O Hf O O Hf O O O Hf Hf O O O Hf O Hf O Hf O Ga Ga O Ga O O Ga Ga O O O Ga O Ga O Ga O O O O", "tags": "11101010110010101110000110000110000010011010110111100110111000100001110011112122211211121222111221212222121122212221211121121112211112211221222211111111111111111111", "positions_angstrom": [[5.88, 6.835, 12.774], [10.396, 0.887, 10.548], [2.972, 8.058, 12.946], [9.895, 1.526, 6.399], [6.718, 2.785, 12.602], [2.95, 8.216, 5.677], [4.248, 7.104, 12.721], [3.954, 6.67, 9.102], [8.572, 0.748, 12.547], [10.173, 0.584, 12.165], [7.539, 0.433, 5.63], [5.524, 9.154, 5.602], [1.742, 7.499, 12.045], [8.316, 4.594, 8.042], [7.039, 1.118, 12.29], [4.426, 3.384, 8.925], [3.388, 1.54, 13.062], [7.115, 5.028, 9.044], [1.982, 2.353, 10.81], [0.412, 2.685, 6.942], [1.203, 8.597, 7.588], [1.874, 0.763, 8.566], [1.94, 2.366, 6.526], [5.904, 5.213, 12.704], [6.806, 8.005, 10.17], [10.326, 4.081, 6.377], [7.068, 9.426, 6.072], [8.041, 10.284, 8.672], [0.317, 2.795, 8.571], [5.312, 8.635, 10.16], [2.066, 2.33, 12.473], [9.375, 7.399, 7.622], [2.1, 6.208, 7.171], [9.219, 7.242, 6.005], [4.06, 9.236, 6.332], [2.875, 1.327, 7.376], [2.109, 3.765, 13.208], [3.12, 4.274, 8.596], [8.546, 5.795, 5.68], [6.379, 3.055, 10.964], [5.835, 0.343, 13.022], [1.636, 7.568, 6.398], [6.886, 7.372, 11.628], [5.764, 4.244, 8.572], [7.359, 4.227, 10.457], [4.253, 0.235, 13.556], [8.265, 1.59, 6.508], [4.032, 8.261, 9.3], [1.468, 7.608, 10.477], [4.81, 3.11, 10.509], [6.833, 1.477, 10.692], [0.289, 7.352, 5.472], [3.415, 0.221, 6.333], [7.01, 6.66, 9.195], [2.629, 8.656, 9.981], [9.588, 9.929, 8.336], [7.748, 9.367, 10.033], [3.5, 9.559, 12.719], [9.858, 7.734, 14.778], [7.849, 1.303, 8.086], [10.303, 8.498, 8.386], [2.657, 5.803, 8.646], [1.565, 6.13, 9.784], [7.112, 9.356, 7.704], [8.732, 4.411, 6.499], [4.313, 8.902, 7.883], [8.168, 8.371, 5.471], [1.001, 1.706, 9.639], [0.161, 9.66, 12.693], [0.042, 8.15, 9.952], [4.19, 2.051, 8.022], [7.878, 3.098, 6.006], [4.159, 9.581, 17.018], [6.111, 5.28, 18.034], [4.263, 2.882, 18.363], [7.872, 0.554, 19.505], [0.824, 4.172, 23.386], [4.327, 0.777, 19.864], [4.326, 4.172, 23.386], [0.825, 9.421, 23.386], [9.577, 1.762, 21.377], [2.709, 0.386, 17.754], [7.334, 7.776, 16.838], [7.826, 9.42, 23.386], [7.78, 9.815, 17.825], [5.144, 3.929, 16.801], [6.031, 6.99, 19.265], [4.327, 9.42, 23.386], [2.676, 7.212, 19.261], [6.076, 9.738, 21.566], [6.074, 1.765, 21.377], [9.577, 9.737, 21.566], [7.943, 5.841, 19.733], [7.641, 0.064, 16.03], [2.673, 6.716, 16.007], [2.575, 8.27, 22.957], [4.322, 6.98, 23.324], [2.278, 8.392, 17.199], [9.577, 3.021, 22.959], [9.715, 6.239, 17.561], [4.326, 5.605, 21.856], [7.828, 4.171, 23.387], [7.828, 6.979, 23.327], [4.327, 1.731, 23.333], [9.604, 7.32, 19.316], [2.576, 4.49, 21.568], [4.534, 7.579, 16.173], [7.657, 8.303, 19.349], [9.577, 4.485, 21.564], [6.076, 3.02, 22.96], [9.577, 8.27, 22.957], [0.672, 5.834, 19.666], [0.826, 6.979, 23.33], [4.328, 0.358, 21.861], [2.57, 7.016, 21.372], [4.294, 5.99, 19.843], [0.827, 1.73, 23.332], [6.738, 2.672, 17.454], [0.644, 4.713, 17.734], [0.861, 9.907, 17.918], [2.578, 1.768, 21.378], [6.484, 7.57, 14.045], [9.626, 2.141, 19.285], [2.576, 3.022, 22.961], [0.854, 0.625, 19.669], [9.805, 0.942, 17.654], [2.688, 1.819, 19.221], [6.077, 4.488, 21.568], [6.077, 7.013, 21.374], [6.064, 1.674, 19.201], [1.085, 5.465, 15.726], [1.074, 3.114, 19.031], [7.683, 2.993, 19.783], [7.827, 0.355, 21.859], [0.826, 5.607, 21.856], [0.63, 1.669, 12.941], [6.445, 5.116, 15.533], [7.826, 1.729, 23.328], [0.828, 0.358, 21.86], [1.122, 2.917, 16.25], [7.828, 5.604, 21.857], [9.579, 7.013, 21.374], [6.076, 8.27, 22.956], [2.577, 9.742, 21.569], [7.702, 4.374, 18.572], [10.31, 1.606, 15.874], [0.624, -0.118, 15.722], [6.221, 4.061, 14.006], [9.347, 3.74, 18.003], [4.238, -0.102, 15.147], [9.116, 7.473, 16.321], [6.192, 6.952, 15.672], [2.475, 5.835, 17.844], [9.61, 8.794, 17.666], [0.918, 8.421, 19.393], [1.952, 3.975, 14.985], [3.623, 4.723, 15.648], [0.456, 9.084, 14.389], [5.74, 2.685, 15.14], [7.325, 1.821, 15.825], [8.882, 2.432, 15.14], [4.444, 8.26, 18.76], [2.218, 8.031, 14.417], [5.777, -0.023, 17.886]]}, "run_times": ["melt and quench of 2 cells with the learned potential PET-MAD, 64 runs (164 atoms): 2,658 to 6,344 s each on 4 vCPUs (AMD EPYC, Intel Xeon).", "r²SCAN relaxation, 128 runs (164 atoms): 89 to 1,094 s each on 16 vCPUs (AMD EPYC, Intel Xeon).", "HSE06 single point, 4 runs (164 atoms): 358 to 728 s each on 16 vCPUs (AMD EPYC, Intel Xeon)."]}